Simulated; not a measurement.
{"formula": "PbSe", "space_group": "Fm-3m", "property": "a dopant's or impurity's charge states, levels and formation energy", "of": {"defect": "interstitial Si"}, "series": ["Guests between the atoms in PbSe (Fm-3m)", "Si between the atoms in different crystals"], "results": {"r²SCAN+rVV10": {"method": {"name": "r²SCAN+rVV10 supercell at one k-point, searched from several starting structures in PBEsol, corrected for its size, and set against HSE06's band edges, with the energies of the states that are stable or nearly so from a larger supercell of 128 atoms at four k-points", "program": "VASP 6.6.1 for the supercells and the alignment of the band edges, and our DFT code for the host's permittivities, gap in HSE06 and competing phases, with our own scripts for the search, the relaxations and the size correction", "known_error": "As it's run here, against 10 measured levels of interstitials (all in Si or Ge), this method was 0.08 eV off on average, or 7% of the gap (18% at worst), where guessing mid-gap is 27% off. Any that it didn't find in the gap (2) count as at its edge. That passed our mark. For impurities of all sorts it missed our pass mark in Ge, since it lacked over a fifth of the levels and it often mistook the change from one guest to another: 29 levels were 24% of the gap off on average, and mostly too high. The tests of the method as it's run here weren't blind: the calculation, and our rules for which values count, were refined after results on those cases had been seen, though nothing was fitted to them. Formation energies were checked only for 8 interstitial 3d metals in Si, and were 0.43 eV (16%) from measured ones on average, and mostly too low.", "formation_energies": "They are VASP's, all lowered by 0.04 eV, which is our DFT code's difference from it on single points at a charge of +4, each with its own elements. That is because VASP's PAW files here are lighter."}, "values": {"host_band_gap_in_HSE06_eV": 0.72, "stable_charges": [4, 2, 1, 0], "further_charges_may_be_stable": true, "transition_levels": [{"charges": "+4/+2", "above_valence_band_eV": 0.42, "below_conduction_band_eV": 0.3}, {"charges": "+2/+1", "rests_on": "a hydrogen-like model with r²SCAN's band mass", "above_valence_band_eV": 0.72, "below_conduction_band_eV": 0.0, "kind": "shallow donor"}, {"charges": "+1/0", "rests_on": "a hydrogen-like model with r²SCAN's band mass", "above_valence_band_eV": 0.72, "below_conduction_band_eV": 0.0, "kind": "shallow donor"}], "formation_energy_with_fermi_level_at_valence_band_top_eV": {"+4": 0.44, "+2": 1.29, "+1": 2.0, "0": 2.72}, "formation_energy_with_fermi_level_in_mid_gap_eV": 1.88, "growth_for_these_energies": {"favours_the_defect": "most", "chemical_potentials_from_elements_at_0_K_eV": {"Si": 0.0}, "in_equilibrium_with": ["elemental Si"]}}, "bader_charges": {"method": "Bader's partition of r²SCAN+rVV10's density in our DFT code, on VASP's structures and spins, in units of e. They are usually much smaller than formal charges.", "by_the_cell's_charge": {"+4": {"guest": 2.13, "nearest_neighbours": [{"element": "Se", "count": 4, "mean_charge": -1.05, "in_the_perfect_crystal": -0.96}]}, "+2": {"guest": 1.47, "nearest_neighbours": [{"element": "Pb", "count": 1, "mean_charge": 0.62, "in_the_perfect_crystal": 0.96}, {"element": "Se", "count": 3, "mean_charge": -1.05, "in_the_perfect_crystal": -0.96}]}}}, "second_code": {"method": "Our DFT code repeated the stable states in r²SCAN+rVV10 as single points on VASP's structures and spins, with its own PAW files and its own energies of the elements. It then searched each for a lower electronic state, with the spin free and the atoms held. The structures, the band edges, any change in a larger supercell and any hydrogen-like estimate are taken from the first calculation, so those aren't checked.", "levels_above_valence_band": {"(+4/+2)": {"VASP_eV": 0.42, "dft_eV": 0.42, "difference_as_percent_of_the_gap": 0.0}}, "formation_energy_from_the_elements_in_mid_gap": {"VASP_eV": 1.93, "dft_eV": 1.88, "difference_as_percent": -2.3}, "search_by_charge": {"+4": "It found no state more than 0.05 eV lower.", "+2": "It found no state more than 0.05 eV lower."}}}, "HSE06": {"method": {"name": "HSE06 supercell at one k-point, with the atoms relaxed from where r²SCAN+rVV10 left them after a search in PBEsol, and corrected for its size, with r²SCAN+rVV10's changes of energy in a larger supercell of 128 atoms at four k-points", "program": "Our DFT code, after the semilocal runs in VASP 6.6.1, with our own scripts for the search, the relaxations and the size correction", "known_error": "As it's run here, against 9 measured levels of interstitials (all in Si or Ge), this method was 0.13 eV off on average, or 12% of the gap (28% at worst), where guessing mid-gap is 26% off. Any that it didn't find in the gap (2) count as at its edge. That missed our pass mark, since it lacked over a fifth of the levels. It gave no value for 1 more. For impurities of all sorts it missed our pass mark in Ge, since it lacked over a fifth of the levels and it often mistook the change from one guest to another: 30 levels were 24% of the gap off on average, and mostly too high. The tests of the method as it's run here weren't blind: the calculation, and our rules for which values count, were refined after results on those cases had been seen, though nothing was fitted to them."}, "values": {"host_band_gap_eV": 0.72, "stable_charges": [4, 2, 1, 0], "further_charges_may_be_stable": true, "transition_levels": [{"charges": "+4/+2", "above_valence_band_eV": 0.48, "below_conduction_band_eV": 0.24}, {"charges": "+2/+1", "rests_on": "a hydrogen-like model with r²SCAN's band mass", "above_valence_band_eV": 0.72, "below_conduction_band_eV": 0.0, "kind": "shallow donor"}, {"charges": "+1/0", "rests_on": "a hydrogen-like model with r²SCAN's band mass", "above_valence_band_eV": 0.72, "below_conduction_band_eV": 0.0, "kind": "shallow donor"}]}}, "DD-RSH-CAM": {"method": {"name": "DD-RSH-CAM supercell at one k-point, with the atoms relaxed from where r²SCAN+rVV10 left them after a search in PBEsol, and corrected for its size, with r²SCAN+rVV10's changes of energy in a larger supercell of 128 atoms at four k-points", "program": "Our DFT code, after the semilocal runs in VASP 6.6.1, with our own scripts for the search, the relaxations and the size correction", "known_error": "As it's run here, against 9 measured levels of interstitials (all in Si or Ge), this method was 0.23 eV off on average, or 20% of the gap (54% at worst), and mostly too high, where guessing mid-gap is 26% off. Any that it didn't find in the gap (2) count as at its edge. That missed our pass mark, since it lacked over a fifth of the levels. It gave no value for 1 more. For impurities of all sorts it missed our pass mark in Ge, since it lacked over a fifth of the levels and it often mistook the change from one guest to another: 30 levels were 23% of the gap off on average, and mostly too high. The tests of the method as it's run here weren't blind: the calculation, and our rules for which values count, were refined after results on those cases had been seen, though nothing was fitted to them."}, "values": {"host_band_gap_eV": 0.54, "stable_charges": [4, 2, 1, 0], "further_charges_may_be_stable": true, "transition_levels": [{"charges": "+4/+2", "above_valence_band_eV": 0.36, "below_conduction_band_eV": 0.18}, {"charges": "+2/+1", "rests_on": "a hydrogen-like model with r²SCAN's band mass", "above_valence_band_eV": 0.54, "below_conduction_band_eV": 0.0, "kind": "shallow donor"}, {"charges": "+1/0", "rests_on": "a hydrogen-like model with r²SCAN's band mass", "above_valence_band_eV": 0.54, "below_conduction_band_eV": 0.0, "kind": "shallow donor"}]}}}, "agreement": "The functionals r²SCAN+rVV10, HSE06 and DD-RSH-CAM agree that this defect can turn positive (a donor level), and that it is stable at a charge of +4, +2, +1 and 0. A level counts here however deep it is, and needn't dope the crystal. Further charges may be stable in each. Of the levels that can be compared, (+4/+2) differs most: r²SCAN+rVV10, HSE06 and DD-RSH-CAM put it 58%, 67% and 67% of the way up their gaps, and differ by 9% of the gap. These results aren't independent: the hybrids start from r²SCAN+rVV10's structures and spins, or from each other's, and try no other charge, and r²SCAN+rVV10 takes HSE06's band edges.", "formation_energy_from_the_elements_in_mid_gap": {"about": "The guest comes from its element at 0 K, and any atom that it replaces returns to its own, so no compound limits their chemical potentials. The Fermi level is in the middle of HSE06's gap, and each method has its own lowest charge there. The elements have r²SCAN's structures and magnetic orders in each method, but for weak moments and moves worth under 0.05 eV, and any change that r²SCAN found in a larger supercell is added in each. Unless it's noted otherwise, the r²SCAN and rev-vdW-DF2 values are VASP's, shifted by our DFT code's difference from it on single points in r²SCAN. The HSE06 value comes from the same code and supercells as its levels, with no dispersion forces. The rev-vdW-DF2 value comes from single points in VASP on r²SCAN's structures and spins, at each charge within 0.5 eV of the lowest in r²SCAN. HSE06's and rev-vdW-DF2's formation energies haven't been checked against measurements.", "r²SCAN+rVV10": {"program": "VASP, shifted towards our DFT code", "charge": 4, "energy_eV": 1.88}, "HSE06": {"program": "our DFT code", "charge": 4, "energy_eV": 1.66, "by_charge_with_fermi_level_at_valence_band_top_eV": {"+4": 0.22, "+2": 1.18}}, "rev-vdW-DF2": {"program": "VASP, shifted towards our DFT code", "charge": 4, "energy_eV": 1.98}, "agreement": {"on_the_sign": "they agree", "spread_eV": 0.32, "spread_as_percent_of_the_mean_size": 17}}, "explaining_quantities": {"about": "These are for the first supercell, and the charges that came out stable, except those whose energy is only an estimate. Each functional relaxes from the last one's structure, and stops once it's predicted to gain under 8 meV more (16 in r²SCAN, after its first step), so distances may be a few hundredths of an Å off its own minimum, or still the last one's. One k-point can split bonds that should be equal, by as much as 6% for a soft centre in a narrow gap, and so a splitting of that size doesn't show a real distortion. A guest's move off its site may be false too. Orbitals are Kohn–Sham ones at the supercell's one k-point, which misses the band edges, and count from that functional's own valence-band top with no correction for the cell's charge, so they aren't transition levels. The nearest atoms needn't all be bonded.", "host_band_edges_on_r²SCAN+rVV10's_structure_with_the_mean_potentials_aligned": {"r²SCAN+rVV10": {"valence_band_top_eV": 0.0, "conduction_band_bottom_eV": 0.57}, "HSE06": {"valence_band_top_eV": -0.12, "conduction_band_bottom_eV": 0.6}}, "host_static_permittivity_in_r²SCAN_principal_values": [215.4, 215.4, 215.4], "r²SCAN+rVV10": {"moments_and_shares": "within VASP's atomic spheres", "by_charge": {"+4": {"nearest_atoms_Å": {"Se": [2.28, 2.29, 2.29, 2.29]}, "largest_move_of_a_host_atom_Å": 0.57, "the_cell's_moment_μB": 0, "highest_filled_orbital": {"eV": -0.43, "percent_on_the_guest": 0}, "lowest_empty_orbital": {"eV": 0.71, "percent_on_the_guest": 2}}, "+2": {"nearest_atoms_Å": {"Se": [2.3, 2.31, 2.31], "Pb": [2.65]}, "largest_move_of_a_host_atom_Å": 1.6, "the_cell's_moment_μB": 0, "highest_filled_orbital": {"eV": -0.27, "percent_on_the_guest": 4}, "lowest_empty_orbital": {"eV": 0.89, "percent_on_the_guest": 0}}}}, "HSE06": {"moments_and_shares": "Hirshfeld's and Voronoi's, in our DFT code", "by_charge": {"+4": {"nearest_atoms_Å": {"Se": [2.29, 2.29, 2.29, 2.29]}, "largest_move_of_a_host_atom_Å": 0.54, "the_cell's_moment_μB": 0, "highest_filled_orbital": {"eV": -0.48, "percent_on_the_guest": 0}, "lowest_empty_orbital": {"eV": 0.93, "percent_on_the_guest": 2}}, "+2": {"nearest_atoms_Å": {"Se": [2.3, 2.32, 2.32], "Pb": [2.65]}, "largest_move_of_a_host_atom_Å": 1.61, "the_cell's_moment_μB": 0, "highest_filled_orbital": {"eV": -0.3, "percent_on_the_guest": 6}, "lowest_empty_orbital": {"eV": 1.09, "percent_on_the_guest": 1}}}}, "DD-RSH-CAM": {"moments_and_shares": "Hirshfeld's and Voronoi's, in our DFT code", "by_charge": {"+4": {"nearest_atoms_Å": {"Se": [2.29, 2.29, 2.3, 2.3]}, "largest_move_of_a_host_atom_Å": 0.54, "the_cell's_moment_μB": 0, "highest_filled_orbital": {"eV": -0.51, "percent_on_the_guest": 0}, "lowest_empty_orbital": {"eV": 0.74, "percent_on_the_guest": 2}}, "+2": {"nearest_atoms_Å": {"Se": [2.31, 2.32, 2.32], "Pb": [2.65]}, "largest_move_of_a_host_atom_Å": 1.6, "the_cell's_moment_μB": 0, "highest_filled_orbital": {"eV": -0.38, "percent_on_the_guest": 4}, "lowest_empty_orbital": {"eV": 0.9, "percent_on_the_guest": 1}}}}}, "structure": {"host": {"relaxed_in": "r²SCAN+rVV10", "relaxed_by": "our DFT code", "cell": {"a": 6.141}, "sites": [["Pb", "4a", 0, 0, 0], ["Se", "4b", 0.5, 0.5, 0.5]], "starting_structure": "a measured one from the Crystallography Open Database"}, "defect_in_r²SCAN+rVV10": {"supercell_vectors_Å": [[9.211, 0.0, -9.211], [0.0, 9.211, -9.211], [9.211, 9.211, 0.0]], "the_16_nearest_atoms_from_the_guest_by_charge_Å": {"+4": [["Se", -1.34, -1.27, 1.34], ["Se", 1.35, -1.27, -1.34], ["Se", 1.33, 1.3, 1.33], ["Se", -1.33, 1.3, -1.34], ["Pb", -1.84, -1.83, -1.84], ["Pb", -1.79, 1.9, 1.82], ["Pb", 1.85, -1.81, 1.86], ["Pb", 1.82, 1.91, -1.79], ["Pb", -1.5, -4.57, 1.54], ["Pb", 1.55, -4.57, -1.5], ["Pb", -4.62, -1.49, 1.57], ["Pb", 1.59, -1.48, -4.63], ["Pb", -1.54, -1.49, 4.64], ["Pb", 4.65, -1.49, -1.56], ["Pb", -1.53, 4.66, -1.55], ["Se", -4.69, -1.46, -1.52]], "+2": [["Se", -0.56, 2.16, -0.56], ["Se", 2.2, -0.46, -0.53], ["Se", -0.52, -0.47, 2.21], ["Pb", -1.58, -1.44, -1.57], ["Pb", -0.63, 2.62, 2.51], ["Pb", 2.51, 2.63, -0.63], ["Pb", 2.6, -0.54, 2.6], ["Se", -0.55, -3.92, -0.56], ["Se", -0.41, -0.53, -4.03], ["Se", -4.03, -0.52, -0.41], ["Se", 2.48, 2.52, 2.48], ["Pb", -0.6, -3.67, 2.4], ["Pb", 2.41, -3.66, -0.6], ["Pb", -3.72, -0.55, 2.49], ["Pb", 2.49, -0.55, -3.72], ["Pb", -3.82, 2.46, -0.62]]}}}, "notes": {"on all the methods": ["Charges from +4 to 0 were calculated, in a supercell of 54 atoms whose images lie 13.0 Å apart. There, at one mean-value k-point, away from Γ, VASP relaxed 153 defect structures with PBEsol, and then, with r²SCAN+rVV10, the best at each charge that the defect held. A relaxation stops, often at its first step in the second functional, once it is predicted to gain under 4 meV more in the first or 8 meV in the second (16 after its first step), and that gain is counted. One that runs out of steps may have up to 50 meV left. The size correction (after Kumagai and Oba) uses a static permittivity of over 200. Of the structures in PBEsol, 112 began from random places, at charges of +4, +3, +2, +1 and 0, and six of these came to no usable end. An earlier best structure at each such charge was also relaxed further in PBEsol, towards a tolerance of 0.2 meV. Where PBEsol left other forms near the best there, the lowest few were relaxed in r²SCAN+rVV10 too. Last, ten in PBEsol began from the best structure of a nearby charge. That stage found no clearly lower state that is counted.", "At a charge of +2, it has 3 Se at 2.31 Å and 1 Pb at 2.65 Å, and one Pb atom has moved 1.6 Å away from it. At a charge of +4, it has 4 Se at 2.29 Å.", "No run was made at a negative charge, since the search stops where PBEsol shows no level of the defect's own for more electrons, so such a state isn't ruled out.", "Only its likeliest places and some random ones were calculated, so a lower one may have been missed.", "A guest that takes a host atom's site, and leaves that atom between the others, can count as this defect too, but the search often misses such forms. The values aren't compared with those of the two as separate defects, which may cost less.", "Only the nearest neighbours are listed, so longer bonds may be left out.", "Every value leaves out spin–orbit coupling, which in r²SCAN+rVV10 narrows the host's gap by 0.54 eV (95%).", "The host was relaxed with its symmetry kept. On a coarser k-mesh that both codes took, VASP's gap with the supercell's PAW files differs from our DFT code's in HSE06 by +0.020 eV (+2.7%), and in DD-RSH-CAM by +0.061 eV (+11.4%). The conduction-band bottom is set by our DFT code's gap, so depths below it from VASP's cells would change by as much against VASP's own.", "DD-RSH-CAM's share of exact exchange comes from the electronic permittivity in r²SCAN, and wasn't made self-consistent. Fitted to the screening in the random-phase approximation on r²SCAN's bands, its inverse range is 1.19 Å⁻¹.", "Spin–orbit coupling closes the host's gap in r²SCAN, or nearly does, and may invert its bands, so that gap's change may understate how far the edges move.", "The search can still miss a lower structure. In 91 settled defects of a random sample, twelve further random starting structures at each charge that they held lowered the least energy at some Fermi level by over 0.1 eV in 11, in r²SCAN's first supercell. The median of those falls was 0.4 eV (17% of the gap), and the largest 1.9 eV. Counting unstable charges too, 27 of 424 states fell by over 0.1 eV. This record's search had one more round than was tested there, and how often that still misses a structure wasn't measured.", "To scale any error here, 0.1 eV is 14% of this crystal's gap in HSE06. The tests and other runs of ours that the methods' notes cite mostly used earlier builds of the programs."], "on r²SCAN+rVV10": ["Aligned by the mean electrostatic potential, HSE06's valence-band top lies 0.12 eV below r²SCAN+rVV10's, and its conduction-band bottom 0.03 eV above r²SCAN+rVV10's, whose gap is 0.57 eV with the supercell's settings. Unless it is said below, a deep level stays put while those edges move, so its depth changes by that edge's shift.", "With r²SCAN+rVV10, VASP also relaxed the states that are stable or nearly so in a larger supercell, of 128 atoms whose images lie 17.4 Å apart, and corrected them likewise. That changed their energies by 0.00 eV at +4, +0.21 eV at +3 and +0.22 eV at +2. In that cell they and the perfect crystal were last relaxed with four k-points in place of one, which by itself changed their energies by up to 0.03 eV, except that a state with a trapped or a widely spread carrier kept one, and takes that change from a state without it. The results include those changes, while the structures are the first cell's. Any other charge takes the change of the nearest one that was repeated. Counting from the valence-band top, the first cell alone gave (+4/+2) at 0.31 eV; (+2/+1) shallow, under 0.01 eV from the conduction-band bottom by a hydrogen-like model; (+1/0) shallow, under 0.01 eV from the conduction-band bottom by a hydrogen-like model. A still larger cell might move (+4/+2) by up to as much again, either way.", "The level (+4/+2) takes more than one electron at once (negative U), and there the charge +3 lies 0.28 eV higher by a hydrogen-like estimate. The level (+2/+1) is shallow: no deeper state of its electron was found by a search that began in PBEsol, and a hydrogen-like model with a calculated band mass of 0.17 free-electron masses binds it by under 0.01 eV. The level (+1/0) is shallow: no deeper state of its electron was found by a search that began in PBEsol, and a hydrogen-like model with a calculated band mass of 0.17 free-electron masses binds it by under 0.01 eV.", "At a charge of 0 it or the atoms near it can rearrange, but the best such structure that was found misses being stable by 0.49 eV where it comes nearest: it has 3 Se at 2.52 to 2.70 Å and 1 Pb at 2.75 Å, and one Pb atom has moved 0.9 Å away from it.", "The chemical potentials rest on energies at 0 K in r²SCAN+rVV10, by our DFT code, of the elements, the host and any competing phases, each relaxed within its symmetry and searched for lower magnetic states in small cells. Those phases were picked from lists of known and predicted crystals by earlier calculations and learned potentials' estimates, so one may have been missed. Unmeasured cells that seem to be only the host with a little of the guest weren't counted."], "on HSE06": ["Our DFT code then relaxed the perfect cell and six of the defect's structures in HSE06, on the same lattice but without dispersion forces. The perfect cell's atoms hardly moved. The valence-band top is the perfect cell's highest level, moved by HSE06's step from its k-point to the true top, and the gap of 0.7 eV is HSE06's by our DFT code.", "At each structure's end our DFT code searched for a lower electronic state, with the net spin free. The atoms were held in that search, so it can miss a state that is lower only once they have moved. For the states that count it found none more than 0.03 eV lower.", "With r²SCAN+rVV10, VASP also relaxed the states that are stable or nearly so in a larger supercell, of 128 atoms whose images lie 17.4 Å apart, and corrected them likewise. That changed their energies by 0.00 eV at +4, +0.21 eV at +3 and +0.22 eV at +2. In that cell they and the perfect crystal were last relaxed with four k-points in place of one, which by itself changed their energies by up to 0.03 eV, except that a state with a trapped or a widely spread carrier kept one, and takes that change from a state without it. HSE06 wasn't run in that cell, and its energies at those charges are given the same changes. A still larger cell might move a level by up to as much again, either way. Any other charge takes the change of the nearest one that was repeated.", "As the Fermi level rises through the gap, the defect's charge goes from +4 to +2, then +1, then 0. (+4/+2) lies 0.48 eV above the valence-band top and 0.24 eV below the conduction-band bottom. It takes more than one electron at once (negative U), and there the charge +3 lies 0.22 eV higher by a hydrogen-like estimate. (+2/+1) is shallow: no deeper state of its electron was found, and a hydrogen-like model with a calculated band mass of 0.17 free-electron masses binds it by under 0.01 eV. (+1/0) is shallow: no deeper state of its electron was found, and a hydrogen-like model with a calculated band mass of 0.17 free-electron masses binds it by under 0.01 eV. No negative state was found to be stable in the gap.", "Counting from the valence-band top, the study from r²SCAN+rVV10's energies, in the same gap, has (+4/+2) at 0.42 eV; (+2/+1) shallow, under 0.01 eV from the conduction-band bottom by a hydrogen-like model; (+1/0) shallow, under 0.01 eV from the conduction-band bottom by a hydrogen-like model.", "At a charge of 0 it can rearrange, but the best such structure that was found misses being stable by 0.53 eV where it comes nearest: it has 3 Se at 2.50 to 2.68 Å and 1 Pb at 2.73 Å, and one Pb atom has moved 0.9 Å away from it.", "In HSE06 some of the charge is in a band at a charge of +1, so that state is left out.", "The defect's own relaxation in HSE06 gained 0.02 eV at +4, 0.02 eV at +3, 0.02 eV at +2 and 0.01 eV at 0.", "These further numbers aren't settled. A state at a charge of +1 isn't counted, since some of the charge is in a band. If it is counted, then by HSE06's own states, at +4, +3, +2, +1 and 0, (+2/+1) lies 0.23 eV inside the conduction band. The energy of so spread an electron depends on the cell. At its one k-point, the perfect crystal's lowest empty level lies 0.36 eV above the conduction-band bottom, and the electron gains up to 0.08 eV by exchange with itself.", "A shallow level's depth isn't the hybrid's own, since the model takes the mass and permittivity that the study in r²SCAN used."], "on DD-RSH-CAM": ["Our DFT code then relaxed the perfect cell and six of the defect's structures in DD-RSH-CAM, on the same lattice but without dispersion forces. The perfect cell's atoms hardly moved. The valence-band top is the perfect cell's highest level, moved by DD-RSH-CAM's step from its k-point to the true top, and the gap of 0.5 eV is DD-RSH-CAM's by our DFT code. DD-RSH-CAM's share of exact exchange falls from 100% at short range to 6% at long range, which is the inverse of the crystal's electronic permittivity, and is half way between at 0.4 Å.", "At each structure's end our DFT code searched for a lower electronic state, with the net spin free. The atoms were held in that search, so it can miss a state that is lower only once they have moved. For the states that count it found none more than 0.03 eV lower.", "With r²SCAN+rVV10, VASP also relaxed the states that are stable or nearly so in a larger supercell, of 128 atoms whose images lie 17.4 Å apart, and corrected them likewise. That changed their energies by 0.00 eV at +4, +0.21 eV at +3 and +0.22 eV at +2. In that cell they and the perfect crystal were last relaxed with four k-points in place of one, which by itself changed their energies by up to 0.03 eV, except that a state with a trapped or a widely spread carrier kept one, and takes that change from a state without it. DD-RSH-CAM wasn't run in that cell, and its energies at those charges are given the same changes. A still larger cell might move a level by up to as much again, either way. Any other charge takes the change of the nearest one that was repeated.", "As the Fermi level rises through the gap, the defect's charge goes from +4 to +2, then +1, then 0. (+4/+2) lies 0.36 eV above the valence-band top and 0.18 eV below the conduction-band bottom. It takes more than one electron at once (negative U), and there the charge +3 lies 0.16 eV higher by a hydrogen-like estimate. (+2/+1) is shallow: no deeper state of its electron was found, and a hydrogen-like model with a calculated band mass of 0.17 free-electron masses binds it by under 0.01 eV. (+1/0) is shallow: no deeper state of its electron was found, and a hydrogen-like model with a calculated band mass of 0.17 free-electron masses binds it by under 0.01 eV. No negative state was found to be stable in the gap.", "Counting from the valence-band top, the study from r²SCAN+rVV10's energies, in HSE06's gap of 0.7 eV, has (+4/+2) at 0.42 eV; (+2/+1) shallow, under 0.01 eV from the conduction-band bottom by a hydrogen-like model; (+1/0) shallow, under 0.01 eV from the conduction-band bottom by a hydrogen-like model. That puts (+4/+2) 0.30 eV below HSE06's conduction-band bottom.", "At a charge of 0 it can rearrange, but the best such structure that was found misses being stable by 0.50 eV where it comes nearest: it has 3 Se at 2.50 to 2.68 Å and 1 Pb at 2.76 Å, and one Pb atom has moved 0.9 Å away from it.", "In DD-RSH-CAM some of the charge is in a band at a charge of +1, so that state is left out.", "The defect's own relaxation in DD-RSH-CAM gained 0.02 eV at +4, 0.01 eV at +3, 0.01 eV at +2 and 0.01 eV at 0.", "These further numbers aren't settled. A state at a charge of +1 isn't counted, since some of the charge is in a band. If it is counted, then by DD-RSH-CAM's own states, at +4, +3, +2, +1 and 0, (+2/+1) lies 0.21 eV inside the conduction band. The energy of so spread an electron depends on the cell. At its one k-point, the perfect crystal's lowest empty level lies 0.36 eV above the conduction-band bottom, and the electron gains up to 0.10 eV by exchange with itself.", "A shallow level's depth isn't the hybrid's own, since the model takes the mass and permittivity that the study in r²SCAN used."]}, "run_times": ["HSE06 single point, with a search for lower states, in our DFT code (54 atoms): 208 s on 8 vCPUs (AMD EPYC).", "HSE06 relaxation, with a search for lower states, in our DFT code, 7 runs (54 to 55 atoms): 107 to 1,980 s each on 8 vCPUs (AMD EPYC, Intel Xeon).", "HSE06 band edges of the host in our DFT code (2 atoms): 6 s on 16 vCPUs (AMD EPYC).", "DD-RSH-CAM single point, with a search for lower states, in our DFT code (54 atoms): 393 s on 8 vCPUs (AMD EPYC).", "DD-RSH-CAM relaxation, with a search for lower states, in our DFT code, 7 runs (54 to 55 atoms): 129 to 1,880 s each on 8 vCPUs (AMD EPYC, Intel Xeon).", "DD-RSH-CAM band edges of the host in our DFT code (2 atoms): 6 s on 16 vCPUs (AMD EPYC).", "HSE06 single point of a reference in our DFT code (2 atoms): 7 s on 8 vCPUs (AMD EPYC).", "r²SCAN+rVV10 single point, with a search for lower states, in our DFT code, 3 runs (54 to 55 atoms): 60 to 157 s each on 8 vCPUs (AMD EPYC, Intel Xeon).", "r²SCAN+rVV10 single point of a reference in our DFT code (2 atoms): 3 s on 8 vCPUs (AMD EPYC)."]}